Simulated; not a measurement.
{"formula": "Sn4Te3S", "space_group": "Pmn2_1", "property": "Mössbauer parameters", "of": {"nucleus": "119Sn"}, "method": {"name": "r²SCAN+rVV10", "program": "dft", "known_error": "In our tests its isomer shifts missed 27 measured ones by 0.12 mm/s on average, and its splittings were typically a quarter off, and too large for tin(II)."}, "notes": ["The parameters are for atoms at rest. Velocities are for the γ ray of 23.87 keV. The splitting has the sign of eQVzz, for the excited level's tabulated quadrupole moment Q of −132 mb (Stone, IAEA, INDC(NDS)-0833, 2021). A site's number counts its element's sites in the structure's order.", "The isomer shift is against CaSnO₃ or SnO₂, from the density at the nucleus by a straight line that is fitted to the measured shifts of 27 sites. How well it ranks similar crystals hasn't been tested.", "Spin–orbit coupling is left out, which can move the gradients at and beside Sn and Te. In our tests it moved some heavy elements' by next to nothing, and Bi's in Bi₂Se₃ by over half.", "The remaining notes are on the crystal's structure and ground state.", "The ground state's two gaps alone don't show whether spin–orbit coupling has inverted the bands."], "caution": "The crystal's structure or ground state is in some doubt; see the notes after the results.", "structure": {"cell": {"a": 12.424, "b": 6.296, "c": 6.294}, "sites": [["Sn", "2a", 0, 0.2056, 0], ["Sn", "2a", 0, 0.7651, 0.4508], ["Sn", "4b", 0.2412, 0.7493, 0.9994], ["Te", "2a", 0, 0.2493, 0.5093], ["Te", "4b", 0.2498, 0.7504, 0.507], ["S", "2a", 0, 0.7854, 0.03]], "relaxed_in": "r²SCAN+rVV10", "starting_structure": "a calculated one from the Alexandria database"}, "values": {"sites": {"Sn1": {"isomer_shift_mm_per_s": 3.45, "quadrupole_splitting_mm_per_s": -0.13, "Vzz_1e21_V_per_m2": 1.59, "asymmetry": 0.14, "Vzz_axis": "at 15° to its shortest bond (to S)"}, "Sn2": {"isomer_shift_mm_per_s": 3.46, "quadrupole_splitting_mm_per_s": -0.2, "Vzz_1e21_V_per_m2": 2.31, "asymmetry": 0.49, "Vzz_axis": "at 26° to its shortest bond (to S)"}, "Sn3": {"isomer_shift_mm_per_s": 3.56, "quadrupole_splitting_mm_per_s": -0.46, "Vzz_1e21_V_per_m2": 5.55, "asymmetry": 0.04, "Vzz_axis": "along a (along its bonds to S and Te)"}}, "mean_isomer_shift_mm_per_s": 3.51}, "ground_state": {"method": "r²SCAN+rVV10", "program": "dft", "energy_above_hull_meV_per_atom": 48, "magnetic_order": "none"}, "notes_on_the_results": {"notes": ["By Löwdin's projections, Sn1's valence shell holds 1.86 s and 1.90 p electrons, of which the p orbital along the axis of Vzz holds 0.58 electrons, and the two across it 0.66 each on average; Sn2's valence shell holds 1.86 s and 1.90 p electrons, of which the p orbital along the axis of Vzz holds 0.58 electrons, and the two across it 0.66 each on average; Sn3's valence shell holds 1.89 s and 1.91 p electrons, of which the p orbital along the axis of Vzz holds 0.59 electrons, and the two across it 0.66 each on average. These counts move charge from anions to cations, so they compare only between sites with like neighbours, and to about 0.03 electron. In our tests an imbalance of under 0.2 electron followed the gradient poorly. In a few test crystals an s electron was worth about +3.6 mm/s of shift, and a p electron −0.4.", "The remaining notes are on the crystal's structure and ground state.", "Another structure of this formula, one from Alexandria in space group R-3m, lies 10 meV per atom below the crystal.", "In r²SCAN+rVV10, a gap as narrow as this crystal's is often half the real one, or less."]}, "run_times": {"this_property": ["r²SCAN+rVV10 single point with electric field gradients (16 atoms, 72 k-points): 62 s on 4 vCPUs (AMD EPYC).", "r²SCAN+rVV10 single point (16 atoms, 72 k-points): 91 s on 4 vCPUs (AMD EPYC).", "Together these used 10 vCPU-minutes."]}}